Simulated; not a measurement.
{"formula": "Zn4TeSe3", "space_group": "R3m", "property": "lattice thermal conductivity", "of": {"temperature_K": 600}, "method": {"name": "the phonons' Boltzmann equation with three-phonon, four-phonon and isotope scattering, and wave-like tunnelling between branches, on forces from r²SCAN+rVV10", "program": "The DFT code, phono3py 4.13 and FourPhonon 1.3, with our own scripts for the force constants", "known_error": "In our tests near 300 K, some in PBEsol, crystals that were too anharmonic for this method or had imaginary modes came out at 0.3 to 4 times the measured value."}, "notes": ["Te and Se are ordered here on sites with like surroundings, over which a real sample may mix them at random. The conductivity is the ordered model's. Scattering by disorder is left out, so the disordered alloy's may be several times lower, above all where it mixes unlike masses.", "Wavevectors q are in the reciprocal axes of the conventional cell.", "The values leave out spin–orbit coupling.", "The remaining notes are on the crystal's structure and ground state.", "Without spin–orbit coupling, a narrow gap in r²SCAN+rVV10 of a compound of Sb, Te, Hg or Tl can be too wide as well as too narrow.", "With spin–orbit coupling a gap in r²SCAN+rVV10 is usually too narrow, so it needn't be nearer the real one than the gap without."], "caution": "Some of these results are doubtful; see the notes after them.", "structure": {"cell": {"a": 4.07, "c": 39.843}, "sites": [["Zn", "3a", 0, 0, 0], ["Zn", "3a", 0, 0, 0.2418], ["Zn", "3a", 0, 0, 0.4943], ["Zn", "3a", 0, 0, 0.7469], ["Te", "3a", 0, 0, 0.3077], ["Se", "3a", 0, 0, 0.061], ["Se", "3a", 0, 0, 0.5557], ["Se", "3a", 0, 0, 0.8083]], "relaxed_in": "r²SCAN+rVV10", "starting_structure": "a calculated one from the Alexandria database"}, "values": {"conductivity_W_per_m_K": null}, "ground_state": {"method": "r²SCAN+rVV10", "program": "dft", "energy_above_hull_meV_per_atom": 23, "magnetic_order": "none"}, "notes_on_the_results": {"notes": ["The conductivity isn't settled, since in displacements as large as thermal motion's at 600 K the cubic forces are 30.7% of the harmonic ones, and we trust force constants of the lattice at rest only up to 30%. Its phonons' widths are on average 2.8% of their frequencies. The fitted force constants give no imaginary phonon.", "The solution itself came to 5.23 W/(m K), as a mean over directions. That and the figures below may be far off, and count as no values. In our tests, crystals that were too anharmonic mostly came out at 0.4 to 0.9 times their measured conductivities, but CuI at 4 times. The force constants were fitted to the forces in 170 randomly displaced supercells, with Born charges found by perturbation theory with r²SCAN.", "By direction, the solution came to 5.57 W/(m K) in the plane of a and b, and 4.55 along c.", "The heat capacity is 1.72 MJ/(m³ K). In displacements as large as classical thermal motion's, the cubic forces are 31% of the harmonic ones. The strongest bonds set that figure, which says little of a loosely held atom. Over all the modes, most of which carry little heat, the phonons' widths are on average 2.8% of their frequencies, and would be 1.4% without four-phonon scattering. Four-phonon collisions make 28% of the scattering of those that carry the heat.", "Half of the heat is carried by phonons below 39 cm⁻¹, and nine tenths below 92, in a spectrum that reaches 246. Half is carried by free paths of over 56 nm, in modes that hold 1.3% of the heat capacity. Half is carried by phonons that are faster than 2.2 km/s, and half by those that live longer than 26 ps. These medians follow whichever modes still carry the heat, so more scattering can raise them.", "By frequency, in steps of 20 cm⁻¹ from zero, the shares of the heat are 17, 34, 21, 12, 8 and 3%, with 4% above 120. By branch, counted from the lowest at each wavevector, the first 6 carry 25, 22, 15, 6, 5 and 3%, and the other 18 together 25%.", "These are the 8 modes with the largest shares of the heat on this mesh of 1,521 wavevectors, each with its number of equivalent wavevectors, its frequency, speed and lifetime, and their joint share: branch 3 at q = (0, 1/13, 1/3), ×6, 32 cm⁻¹, 4.1 km/s, 55 ps, 3.1%; branch 3 at q = (1/13, 0, 0), ×6, 33 cm⁻¹, 4.5 km/s, 39 ps, 3.0%; branch 1 at q = (1/13, 0, 0), ×6, 15 cm⁻¹, 2.2 km/s, 120 ps, 2.3%; branch 2 at q = (1/13, 0, 0), ×6, 17 cm⁻¹, 2.3 km/s, 100 ps, 2.1%; branch 1 at q = (0, 1/13, 1/3), ×6, 18 cm⁻¹, 2.4 km/s, 98 ps, 1.9%; branch 3 at q = (1/13, 0, 1/3), ×6, 36 cm⁻¹, 4.5 km/s, 28 ps, 1.9%; branch 1 at q = (1/13, 0, 1/3), ×6, 16 cm⁻¹, 2.1 km/s, 130 ps, 1.8%; branch 2 at q = (1/13, 0, 1/3), ×6, 16 cm⁻¹, 2.1 km/s, 120 ps, 1.7%. The modes nearest Γ also stand for the longer waves that the mesh misses, so their shares, and those of the lowest frequencies, depend on the mesh. The four-phonon rates are sampled at random, so the lifetime and share of a mode that is scattered mostly that way can be far off.", "It would be 45% higher without four-phonon scattering, 2% higher with one isotope of each element, and 1% lower by relaxation times, which treat every collision as resisting the flow. Tunnelling between modes gives 4% of it, or 0.20 W/(m K), which is left out of the shares of the heat above. Tunnelling isn't calculated again for any figure in grains, with one isotope or without four-phonon scattering. Our own correction for the longest sound waves, which phono3py's mesh samples poorly, gives 8% of the conductivity. In grains of 100 nm, whose walls scatter every phonon, it is 3.26 W/(m K), or 62% as much.", "A separate calculation of its harmonic spectrum, by frozen waves, found no imaginary mode at its own wavevectors."]}, "run_times": {"this_property": ["Drawing of randomly displaced supercells: 1 s on 4 vCPUs (AMD EPYC).", "r²SCAN+rVV10 single point, 174 runs: from 7 s (24 atoms, 16 k-points) to 28 s (40 atoms, 24 k-points) on 16 vCPUs (AMD EPYC), summing to 36 min.", "r²SCAN DFPT permittivity and Born charges with their ground state (8 atoms, 128 k-points, 432-point k-mesh for the density and further k-points of its own for the field's response): 2.4 min on 4 vCPUs (AMD EPYC).", "phono3py and FourPhonon, phonon Boltzmann transport with three-phonon scattering and randomly sampled four-phonon processes, after a fit of force constants to given forces (8 atoms, 1,521 three-phonon q-points): 2.7 min on 16 vCPUs (Intel Xeon).", "Together these used 10 vCPU-hours."]}}